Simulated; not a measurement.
{"fragment": "SiI3OC(CH3)(CHC(CH3)(O))", "formula": "SiC5H7O2I3", "face": "NiSi(010)", "about": "Part of a network of reactions for the thermal atomic layer deposition of NiSi on itself. The slab was cut from the crystal at rev-vdW-DF2's lattice (a = 5.156, b = 3.364, c = 5.600 Å), and is 6.7 Å thick, with its lowest 40% of atoms held and Ni and Si outermost. In rev-vdW-DF2 its surface energy is 16% above that of the lowest face that was tried, (111), at chemical potentials midway between those of the film's equilibria with its two neighbouring solids. In rev-vdW-DF2's tests of this slab with Cl, CO and an adatom, a finer k-mesh than the energies' moved an energy of adsorption by up to 0.01 eV (0.9%), a wider cell (where the site was the same) by 0.05 eV (3.9%), and more held layers by 0.03 eV (2.3%), where the percentages are of those energies' mean size. Large adsorbates in the wide cell also shift the top atoms sideways, by up to 0.5 Å, which those tests don't cover. ", "method": "Plane-wave PAW DFT. rev-vdW-DF2 made the structures and vibrations, from starts that learned potentials proposed, and r²SCAN+rVV10, optB88-vdW and RPBE are single points on those structures. optB88-vdW is close kin to rev-vdW-DF2, so their agreement shows little, and RPBE has no dispersion, so it binds large fragments too weakly. A star marks what is adsorbed. Each fragment is alone in its cell on a clean face, where a film that grows is crowded and rough. Energies are electronic, with no zero-point energy unless they say so. The slab is Ni60Si60, with its lowest 48 atoms held, in a cell of 1.73 nm² by 25 Å, with a dipole correction. Its k-mesh is 2×2 shifted for structures and 3×3 shifted for energies, which are extrapolated from a Gaussian smearing of 0.2 eV. Each energy had a search for lower electronic states. rev-vdW-DF2's also tested for a magnet, and the other methods have spin only where it found one. Free molecules and solids were relaxed in rev-vdW-DF2 too, in cells and meshes of their own, and each method has one cutoff for them and the slab. Atoms count as bonded within 1.22 times the sum of their covalent radii plus 0.1 Å, and hollows of different stacking aren't told apart. Wavenumbers are with the slab held still, so by the reduced mass the stretch of a bond to one of its atoms is too low, by up to about half where that atom is much the lighter.", "search": "The learned potential PET-MAD relaxed 112 starts, which were made by bringing the free molecule down onto the face, so a form that lies behind a barrier isn't among them. It then tried 96 changes to the lowest. Another learned potential relaxed 144 more starts. DFT relaxed 4 of the proposed structures.", "known_errors": ["Against 9 binding energies of H, O and small molecules on Ru, Rh and Ir, derived from measurements, the mean absolute error was 0.33 eV (29% of the mean size) in rev-vdW-DF2, 0.49 (43%) in r²SCAN+rVV10, 0.33 (29%) in optB88-vdW and 0.29 (25%) in RPBE. In rev-vdW-DF2, all of them were too strong. RPBE's error is mostly that of NH₃ and two alkanes, which it binds too weakly or not at all. In rev-vdW-DF2, 7 differences between them of over 0.2 eV (0.61 on average) were 25% off, and 100% had the right sign. So rev-vdW-DF2 missed our pass mark (0.2 eV and 25%, with differences under 50% off and 85% right in sign). Trends between faces are barely tested. No measured case had a halogen, a precursor or a large ligand, or was on Mo or a compound.", "A random 75 early fragments were searched again, about three times as hard and from another seed. In rev-vdW-DF2 that found a state over 0.1 eV lower (3% of a mean formation energy) in 6 of them, by at most 0.8 eV. The larger ones among them had had about 50 to 65 starts on PET-MAD, where later ones have 112."], "first_starts_that_became_something_else_on_PET-MAD": {"SiI2OC(CH3)(CHC(CH3)(O))* + I*": 9, "cyclo[C(CH3)CHC(CH3)OSiI2O]* + I*": 8, "cyclo[C(CH3)CHC(CH3)OSiIO]* + 2 I*": 3, "CH3CCHC(CH3)O* + SiI3O*": 3}, "adsorption_energy_eV": {"reaction": "SiI3OC(CH3)(CHC(CH3)(O))(g) → SiI3OC(CH3)(CHC(CH3)(O))*", "rev-vdW-DF2": -2.84, "r²SCAN+rVV10": -3.32, "optB88-vdW": -2.86, "RPBE": -0.36, "range": "2.96 eV, 126% of their mean size (0.48 eV without RPBE)", "signs": "agree"}, "formation_energy_eV": {"reaction": "5 CH4(g) + 2 H2O(g) + SiH4(g) + 3 HI(g) → SiI3OC(CH3)(CHC(CH3)(O))* + 12 H2(g)", "rev-vdW-DF2": 0.06, "r²SCAN+rVV10": 0.17, "optB88-vdW": -0.17, "RPBE": 4.08, "range": "4.25 eV, 379% of their mean size (0.34 eV without RPBE)", "signs": "differ"}, "desorption": {"about": "Whole, by detailed balance with an ideal gas, assuming that every collision sticks with no barrier, on 15 sites a nm². It may react sooner. The adsorbate's atoms vibrate harmonically on a rigid slab, with imaginary modes and those under 50 cm⁻¹ raised to that, which understates the entropy of what is loosely bound.", "°C": [200, 300, 400], "rev-vdW-DF2_zero_point_change_on_adsorbing_eV": -0.05, "free_energy_of_adsorption_at_10_Pa_eV": {"rev-vdW-DF2": [-1.22, -0.87, -0.53], "r²SCAN+rVV10": [-1.7, -1.35, -1.01], "optB88-vdW": [-1.24, -0.89, -0.55]}, "log10_rate_constant_per_s": {"rev-vdW-DF2": [-9.4, -4.2, -0.5], "r²SCAN+rVV10": [-14.5, -8.4, -4.1], "optB88-vdW": [-9.6, -4.3, -0.6], "range": [5.1, 4.2, 3.6]}, "unbound_at_this_structure_or_too_weakly_bound_for_a_rate_in": ["RPBE"]}, "in_rev-vdW-DF2": {"bonded": "C to 1 Ni and 1 Si; O to 1 Si; C to 1 Si (×2); I to 1 Ni (×2)", "bonds_to_the_slab_Å": {"C5–Ni(s)": [2.08], "C5–Si(s)": [2.28], "O6–Si(s)": [1.67], "C7–Si(s)": [1.95], "C9–Si(s)": [2.0], "I16–Ni(s)": [3.04], "I17–Ni(s)": [2.69]}, "own_bonds_Å": {"C1–C5": 1.52, "C5–O6": 1.5, "C5–C7": 1.53, "C7–C9": 1.55, "C9–C10": 1.53, "C9–O14": 1.47, "O14–Si15": 1.61, "Si15–I16": 2.51, "Si15–I17": 2.52, "Si15–I18": 2.45}, "bader_charge_e": -2.17, "bader_charges_e": {"C1": 0.04, "C5": 0.18, "O6": -1.28, "C7": -0.57, "C9": -0.12, "C10": 0.01, "O14": -1.35, "Si15": 1.95, "I16": -0.35, "I17": -0.32, "I18": -0.43}, "work_function_eV": {"clean": 5.02, "with_it": 4.59}, "d_band_centre_of_the_bonded_atoms_when_clean_eV": -1.77, "largest_move_of_a_slab_atom_Å": 0.19, "wavenumbers_cm-1": "21 26 35 38 51 63 72 83 107 140 153 183 206 216 237 247 274 287 315 335 346 401 418 457 525 535 643 682 720 742 838 931 963 974 991 1007 1049 1077 1095 1127 1250 1333 1342 1355 1412 1416 1419 2779 2839 2896 2950 2989 3009 3052", "poses_and_their_eV_above_it_on_the_structures_mesh": [["C to 1 Ni and 1 Si; O to 1 Si; C to 1 Si (×2); I to 1 Ni (×2)", 0.0], ["C to 1 Si; O to 1 Si; C to 1 Ni; I to 1 Ni (×2)", 0.14], ["O to 1 Si; C to 1 Si; I to 1 Si; I to 1 Ni", 0.2], ["C to 1 Ni; O to 1 Si; C to 1 Si (×2); I to 1 Ni (×2)", 0.32]], "structure_Å": "C1 0.00 0.00 2.82; H2 -1.08 -0.13 2.92; H3 0.49 -0.40 3.73; H4 0.22 1.08 2.76; C5 0.57 -0.70 1.60; O6 2.00 -0.27 1.51; C7 0.67 -2.23 1.64; H8 1.36 -2.45 2.48; C9 -0.58 -3.13 1.83; C10 -0.14 -4.49 2.36; H11 0.38 -4.35 3.33; H12 -0.98 -5.18 2.50; H13 0.58 -4.99 1.68; O14 -1.38 -2.54 2.91; Si15 -2.89 -2.66 3.48; I16 -4.20 -0.70 2.62; I17 -4.09 -4.66 2.55; I18 -2.79 -2.68 5.93; Si(s) 1.75 0.45 0.02; Ni(s) -0.47 0.15 0.01; Si(s) 1.54 -2.89 0.03; Si(s) -1.65 -3.23 0.14; Ni(s) -2.77 -1.20 -0.02; Ni(s) -3.97 -3.59 0.08"}, "run_times": ["a search for a fragment's poses with the learned potential PET-MAD (138 atoms): 1,686 s on 16 vCPUs (Intel Xeon).", "relaxations with a learned potential, and not DFT (138 atoms): 55 s on one shared H100.", "rev-vdW-DF2 relaxation of a slab, 5 runs (120 to 138 atoms): 128 to 337 s each on 16 vCPUs (AMD EPYC, Intel Xeon).", "rev-vdW-DF2 single point on a slab, with a search for lower electronic states, 3 runs (120 to 138 atoms): 95 to 1,206 s each on 16 vCPUs (Intel Xeon).", "r²SCAN+rVV10 single point on a slab, with a search for lower electronic states, 2 runs (120 to 138 atoms): 472 to 513 s each on 16 vCPUs (Intel Xeon).", "optB88-vdW single point on a slab, with a search for lower electronic states, 2 runs (120 to 138 atoms): 124 to 374 s each on 16 vCPUs (AMD EPYC, Intel Xeon).", "RPBE single point on a slab, with a search for lower electronic states, 2 runs (120 to 138 atoms): 119 to 159 s each on 16 vCPUs (Intel Xeon).", "rev-vdW-DF2 force constants of an adsorbate by finite differences in the DFT code, 3 runs (138 atoms): 1,232 to 1,770 s each on 16 vCPUs (AMD EPYC, Intel Xeon)."]}